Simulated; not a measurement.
{"formula": "La4AuAsS2", "space_group": "P2/m", "property": "Bader charges", "method": {"name": "r²SCAN+rVV10, with Bader's analysis of the density", "program": "our DFT code", "known_error": "In our tests on over 100 crystals, our DFT code's and VASP's mean charges of an element differed by 0.01 e in the median, and by about 0.3 e at most, in perchlorates, where our DFT code's match a calculation with all the electrons."}, "notes": ["A Bader charge is not an oxidation state: in a salt it's usually smaller, and in an alloy it also counts how the atoms share the space.", "Our own script averages the atoms' charges, and gives any maximum of the density on a bond between two like atoms of a non-metal or metalloid to those atoms.", "Electrons between the atoms, as in an electride, count as an atom's unless the density has a maximum there.", "The values leave out spin–orbit coupling."], "values": {"mean_charges_e": {"La": 1.59, "Au": -1.55, "As": -1.79, "S": -1.52}, "mean_basin_volumes_Å3": {"La": 23.0, "Au": 35.4, "As": 34.4, "S": 28.8}}, "structure": {"cell": {"a": 7.389, "b": 4.242, "c": 7.393, "beta": 108.93}, "sites": [["La", "2m", 0.2527, 0, 0.7419], ["La", "2n", 0.2592, 0.5, 0.2628], ["Au", "1a", 0, 0, 0], ["As", "1e", 0.5, 0.5, 0], ["S", "1f", 0, 0.5, 0.5], ["S", "1g", 0.5, 0, 0.5]], "relaxed_in": "r²SCAN+rVV10", "starting_structure": "a calculated one from the Alexandria database"}, "ground_state": {"method": "r²SCAN+rVV10", "program": "our DFT code", "energy_above_hull_meV_per_atom": 79, "magnetic_order": "none"}, "run_times": {"this_property": ["Our DFT code, r²SCAN+rVV10 single point with Bader charges (8 atoms, 384 k-points): 16 s on 16 vCPUs (AMD EPYC)."]}}